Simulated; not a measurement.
{"formula": "VPO4·2H2O", "space_group": "P2_1/c", "property": "band gap and magnetic moments under pressure", "method": {"name": "r²SCAN+U (U = 1 eV on V), from cells of slightly less and more volume with the shape and atoms relaxed, at 0 K", "program": "dft", "known_error": "In our tests of r²SCAN on nine mostly stiff crystals without moments, the gap's dE/d ln V was on average 1.0 eV from the measured one and its dE/dP 7 meV per GPa, though a soft crystal's error per GPa can be many times that, and those tests say nothing of a magnet's slopes."}, "notes": ["The remaining notes are on the crystal's structure and ground state.", "In our tests on oxides, the gap in r²SCAN with a U missed measured ones by 0.5 eV on average, and was about as often too wide as too narrow.", "r²SCAN+U can choose the wrong magnetic order, or give one to a crystal that really has none."], "caution": "Some of these results are doubtful; see the notes after them.", "structure": {"cell": {"a": 5.266, "b": 10.021, "c": 9.81, "beta": 119.1}, "sites": [["V", "4e", 0.1261, 0.1731, 0.2183], ["H", "4e", 0.0979, 0.0374, 0.7435], ["H", "4e", 0.361, 0.1568, 0.5297], ["H", "4e", 0.3628, 0.5606, 0.2918], ["H", "4e", 0.4073, 0.6921, 0.0229], ["P", "4e", 0.2609, 0.6413, 0.6718], ["O", "4e", 0.0511, 0.6713, 0.7367], ["O", "4e", 0.1488, 0.7027, 0.5091], ["O", "4e", 0.1505, 0.5574, 0.243], ["O", "4e", 0.2835, 0.012, 0.1646], ["O", "4e", 0.4056, 0.1458, 0.4437], ["O", "4e", 0.4393, 0.2011, 0.7177]], "relaxed_in": "r²SCAN+U (U = 1 eV on V)", "starting_structure": "a calculated one from the Materials Project"}, "values": {"gap_slope_with_pressure_meV_per_GPa": 14.7, "gap_slope_with_log_volume_eV": -1.02, "least_direct_gap_slope_with_log_volume_eV": -0.78, "log_moment_slope_with_log_volume": 0.05, "hydrostatic_bulk_modulus_GPa": 69.3}, "ground_state": {"method": "r²SCAN+U", "program": "dft", "energy_above_hull_meV_per_atom": 5, "band_gap_eV": 1.45, "magnetic_order": "ferromagnetic"}, "notes_on_the_results": {"notes": ["With 2% less and more volume (steps of 0.02 in ln V), and the shape and atoms relaxed, in the same magnetic order, the pressure changes by +1.42 and −1.35 GPa, which is a bulk modulus of 69.3 GPa. Each 1% of volume changes a by 0.37%, b by 0.31% and c by 0.46%, and the angles too.", "The r²SCAN+U gap changes by +18 meV when squeezed and by −22 meV when stretched, so dE/d ln V is −1.02 eV and dE/dP is 14.7 meV per GPa.", "The least direct gap changes by +18 meV when squeezed and by −13 meV when stretched, so its dE/d ln V is −0.78 eV and its dE/dP is 11.2 meV per GPa.", "The integral of the spin density's size, which is 0.18 μB per atom, changes by −0.06% when squeezed and by +0.13% when stretched, so d ln m/d ln V is 0.05. The net moment doesn't change.", "A slope of under 1 eV in the volume is within the method's error, so even its sign is unsure.", "The remaining notes are on the crystal's structure and ground state.", "The crystal's relaxation moved far from the starting structure."]}, "run_times": {"this_property": ["r²SCAN+U relaxation in a fixed cell, 9 runs (48 atoms, 84 k-points, spin-polarised): from 93 s (6 steps) to 3.8 min (11 steps) on 16 vCPUs (AMD EPYC), summing to 22 min.", "r²SCAN+U single point with band energies, 3 runs (48 atoms, 84 k-points, bands at 69 k-points, spin-polarised): 65 s to 1.7 min each on 16 vCPUs (AMD EPYC), summing to 4.0 min.", "Together these used 6.9 vCPU-hours."]}}